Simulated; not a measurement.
{"formula": "Ti3Ir", "space_group": "Pm-3n", "property": "relaxed structure and ground state", "method": {"name": "PBEsol", "program": "dft", "in_general": "The crystal is relaxed with density functional theory in a plane-wave PAW code, using PBEsol, a GGA functional, with spin. DFT starts from a learned potential's guess (PET-MAD or PET-OMat) where that lies near the starting structure, and from the starting structure too where the guess goes far. A few collinear magnetic orders are tried wherever a moment survives, and the relaxation keeps the starting symmetry unless such an order lowers it. All this is at 0 K, for perfectly ordered crystals, without zero-point energy, spin–orbit coupling, a Hubbard U or long-range dispersion forces."}, "structure": {"cell": {"a": 4.955}, "sites": [["Ti", "6c", 0.25, 0, 0.5], ["Ir", "2a", 0, 0, 0]], "relaxed_in": "PBEsol", "starting_structure": "a measured one from the Crystallography Open Database", "before_relaxation": {"space_group": "Pm-3n", "cell": {"a": 5.009}, "sites": [["Ti", "6c", 0.25, 0, 0.5], ["Ir", "2a", 0, 0, 0]]}}, "values": {"volume_Å3_per_atom": 15.21, "density_g_per_cm3": 9.17, "formation_energy_eV_per_atom": -0.577, "band_gap_eV": 0.0, "magnetic_order": "none"}, "measured": ["Measured at an unlisted temperature: a = 5.009 Å (Eremenko et al., Soviet Powder Metallurgy and Metal Ceramics 5, 487, 1966; COD 1537950). The relaxed volume is 3.2% smaller."], "notes_on_the_results": {"notes": ["Relaxed Ti₃Ir: space group Pm-3n, 8 atoms in the primitive cell, 15.21 Å³ per atom, 9.17 g/cm³", "Neighbours: Ti has 10 Ti (2 at 2.48 and 8 at 3.03 Å) and 4 Ir at 2.77 Å. Ir has 12 Ti at 2.77 Å [icosahedron].", "Formation energy: −0.577 eV per atom, from ω-Ti (space group P6/mmm; PBEsol puts this form 14 meV per atom lower than hcp Ti) and fcc Ir (space group Fm-3m).", "Magnetism: no moments. No lower state came from starting with parallel or opposed spins.", "Band gap (PBEsol): none, so it is a metal. The density of states at the Fermi level, averaged over about 0.1 eV, is 1.47 per eV per atom."]}, "run_times": {"this_calculation": ["PBEsol single point, 16 runs: from 3 s (8 atoms, 256 k-points, light settings) to 19 s (16 atoms, 128 k-points, spin-polarised, light settings) on 4 vCPUs (AMD EPYC), summing to 2.1 min.", "PBEsol relaxation (8 atoms, 500 k-points, 4 steps): 6 s on 4 vCPUs (AMD EPYC).", "PBEsol single point with band energies (8 atoms, 500 k-points, bands at 100 k-points): 6 s on 4 vCPUs (AMD EPYC).", "Together these used 9.1 vCPU-minutes."]}}